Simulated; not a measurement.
{"molecule": "Hf(NMe2)", "what": "The cross section and rate for the ionisation of (dimethylamido)hafnium by electrons, with its polarisability, in the gas", "formula": "C2H6HfN", "ligands": {"NMe2": "dimethylamido"}, "about": "Each species is calculated as one molecule in vacuum, in its lowest form found. Molecules are chosen to fill series, and some have never been made.", "series": ["The ions of M(NMe2), in the gas", "The ions of HfX, in the gas", "The ions of HfFₙ(NMe2), in the gas", "The ions of HfClₙ(NMe2), in the gas", "The ions of Hf(NH2)ₙ(NMe2), in the gas", "The ions of Hf(NMe2)ₙ, in the gas", "The ions of Hf(NMe2)(OH)ₙ, in the gas"], "method": {"structure": "The lowest form found of the neutral, a doublet, from starts that the learned potential OrbMol-v2 proposed. It was relaxed in ωB97X-D3(BJ), in PySCF.", "cross_section": "The binary-encounter-Bethe (BEB) model of Kim and Rudd (Phys. Rev. A 50, 3954), a formula with no fitted constant, on the binding and kinetic energies of Hartree–Fock orbitals from PySCF 2.15.1. Those are in def2-TZVP. The level with the largest share (84%) of the orbital that ωB97X-D3(BJ)'s ion lacks is moved to ωB97M-V's vertical ionisation energy, as is any that lies above that, and the others keep Hartree–Fock's energies, which are often too deep. The rates depend strongly on those levels, so they're rougher than the peak. It's the total over all the ions that a collision gives, but leaves out excitation followed by autoionisation. Orbitals of like energies are listed together. Atoms beyond Ne have that basis uncontracted, and SBKJC core potentials, after Huo and Kim (Chem. Phys. Lett. 319, 576). Ionisation from those cores is left out.", "on_G₀W₀'s_levels": "The same sum, on ωB97X-D3(BJ)'s orbitals in that basis, with their binding energies from PySCF's G₀W₀ (density-fitted, by analytic continuation), and with no level moved. Each estimates a band of the photoelectron spectrum, without spin–orbit coupling, though beyond about 20 eV a real band often breaks up into satellites. Levels that DFT puts deeper than 40 eV only keep DFT's energies, and are marked so. A level's make-up is Löwdin's, in the free atoms' orbitals. Each spin has levels of its own, which only roughly stand for the ion's multiplets.", "dipole_and_polarisability": "ωB97M-V without its VV10 term, in PySCF, with all electrons in x2c-TZVPPall and diffuse functions. The polarisability is the electronic part alone, from the dipole in small static fields."}, "checks_against_measurements": ["On 1 measured peak cross section of a transition metal's compound, BEB on Hartree–Fock's levels is off by 0.30 Å² (2.0%), but that is too few to judge. BEB on G₀W₀'s levels is off by 9.7%.", "The rates, and the cross sections away from the peak, aren't checked.", "On 23 measured first photoelectron bands of transition metals' compounds (mostly closed shells), G₀W₀ is off by a mean of 0.25 eV (2.6%) and at most 0.7 eV, which passes the limit of 5% that was set beforehand. Their deeper levels aren't checked.", "On 16 measured polarisabilities (of hydrides, halides, three metallocenes and OsO4), ωB97M-V is off by a mean of 0.31 Å³ (3.6%), which passes the limit of 6% that was set beforehand, as do its trends. It had no case like this one, so this counts as unchecked."], "doubts": ["Some of these results are doubtful; see the notes after them."], "vertical_ionisation_energy_eV": {"ωB97M-V": 6.02, "PBE0-D3(BJ)": 6.0, "r²SCAN-D4": 5.97, "B2GP-PLYP-D3(BJ)": 5.98, "CCSD(T)": 6.02}, "Hartree–Fock_orbitals_[binding_eV,kinetic_eV,electrons]": [[6.2, 10.5, 1], [7.0, 13.7, 1], [7.4, 32.8, 1, "moved to the ionisation energy"], [9.6, 37.9, 1], [9.8, 39.7, 1], [12.7, 41.6, 2], [14.2, 33.7, 2], [14.9, 27.5, 2], [16.5, 34.1, 2], [17.0, 26.2, 2], [17.3, 29.0, 2], [22.6, 40.3, 2], [26.1, 36.9, 2], [32.1, 47.4, 2], [43.3, 44.1, 2], [44.8, 43.0, 4], [81.0, 33.1, 2], [306.2, 436.0, 4], [422.6, 601.9, 2]], "BEB_cross_section_Å²": {"8 eV": 1.4, "10 eV": 2.96, "12 eV": 4.38, "15 eV": 6.14, "20 eV": 8.87, "30 eV": 12.2, "50 eV": 14.3, "70 eV": 14.4, "100 eV": 13.5, "200 eV": 10.3, "500 eV": 5.89, "1000 eV": 3.54}, "its_peak": {"eV": 60, "Å²": 14.5}, "BEB_rate_coefficient_for_Maxwellian_electrons_m³_per_s": {"kT = 2 eV": {"value": 3.3e-15, "with_the_methods'_highest_and_lowest_ionisation_energies": [3.3e-15, 3.3e-15]}, "kT = 3 eV": {"value": 1.3e-14, "with_the_methods'_highest_and_lowest_ionisation_energies": [1.3e-14, 1.3e-14]}, "kT = 5 eV": {"value": 4.6e-14, "with_the_methods'_highest_and_lowest_ionisation_energies": [4.6e-14, 4.6e-14]}, "kT = 10 eV": {"value": 1.5e-13, "with_the_methods'_highest_and_lowest_ionisation_energies": [1.5e-13, 1.5e-13]}}, "on_G₀W₀'s_levels": {"G₀W₀_levels_[binding_eV,kinetic_eV,electrons,make-up]": [[5.8, 32.8, 1, "96% Hf 5d"], [6.3, 12.1, 1, "86% Hf 6s"], [6.9, 13.7, 1, "84% Hf 6s"], [8.9, 39.8, 2, "64% N 2p"], [11.6, 42.8, 2, "43% N 2p, 21% C 2p"], [13.3, 33.9, 2, "53% C 2p, 33% H 1s"], [14.1, 28.2, 2, "59% C 2p, 38% H 1s"], [15.3, 35.4, 2, "47% C 2p, 29% N 2p"], [15.8, 27.4, 3, "51% C 2p, 24% H 1s"], [15.9, 29.1, 1, "48% C 2p, 23% H 1s"], [20.1, 41.3, 2, "32% H 1s, 22% C 2s"], [23.1, 38.1, 2, "47% C 2s, 31% H 1s"], [27.4, 48.0, 2, "41% N 2s, 27% C 2s"], [39.6, 43.9, 2, "100% Hf 5p"], [40.7, 43.2, 4, "98% Hf 5p", "DFT's"], [72.7, 33.6, 2, "99% Hf 5s", "DFT's"], [280.2, 435.5, 4, "99% C 1s", "DFT's"], [391.7, 601.4, 2, "100% N 1s", "DFT's"]], "BEB_cross_section_Å²": {"8 eV": 1.45, "10 eV": 3.15, "12 eV": 4.66, "15 eV": 6.66, "20 eV": 9.78, "30 eV": 13.5, "50 eV": 15.8, "70 eV": 15.8, "100 eV": 14.8, "200 eV": 11.2, "500 eV": 6.4, "1000 eV": 3.84}, "its_peak": {"eV": 59, "Å²": 15.9}, "BEB_rate_coefficient_for_Maxwellian_electrons_m³_per_s": {"kT = 2 eV": 3.5e-15, "kT = 3 eV": 1.4e-14, "kT = 5 eV": 5e-14, "kT = 10 eV": 1.6e-13}, "agreement": "Its first level, at 5.75 eV, is 3% below ωB97M-V's vertical ionisation energy without its spin–orbit shift. Its peak is 10% above that on Hartree–Fock's levels, and its rate at kT = 3 eV is 7% above theirs."}, "in_ωB97M-V": {"dipole_moment_D": 1.05, "mean_polarisability_Å³": 18.8}, "atoms_in_ωB97X-D3(BJ)_Å": "Hf 0.000 0.000 0.000; C -0.024 1.743 2.473; N -0.786 1.221 1.357; C -2.165 1.660 1.315; H -0.457 1.435 3.434; H 0.021 2.839 2.451; H 1.005 1.366 2.435; H -2.236 2.752 1.227; H -2.713 1.351 2.215; H -2.673 1.221 0.448", "notes_on_the_results": {"doubts": ["In the reference determinant of CCSD(T), Hf(NMe2)⁺ at the neutral's structure is a mixture of spins (⟨S²⟩ is 0.48, against 0.00 for a pure singlet), which makes CCSD(T) and B2GP-PLYP-D3(BJ) less sure."]}, "run_times": ["ωB97X-D3(BJ) relaxations of a neutral species, with its vibrations, and its single points in four functionals and with spin–orbit coupling, and its ions at that structure, its Hartree–Fock orbitals and its dipole in small fields, in PySCF (10 atoms): 1,559 s on 4 vCPUs (AMD EPYC).", "ωB97X-D3(BJ) single points of a neutral and its cation, with the neutral's Hartree–Fock orbitals and G0W0 levels, in PySCF (10 atoms): 57 s on 4 vCPUs (AMD EPYC)."]}